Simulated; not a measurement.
{"material": "P6/mmm BaAg₅(11-21) on Pm-3m LuMg(100)", "family": "joints between two conductors", "design": {"substrate": "LuMg", "film": "BaAg5", "fit": 1}, "method": "One abrupt interface between two stoichiometric slabs in vacuum, at 0 K, with the film strained to the substrate. Indices are on the axes of each space group's standard setting. Each crystal was relaxed beforehand in r²SCAN+rVV10 in VASP. The learned potential PET-MAD ranked its faces and endings, and with D3 chose the arrangement, and but for magnetic metals and some other magnets set the film's thinning and inner displacements and each slab's far face, which DFT holds as they are. r²SCAN+rVV10 in our DFT code (PAW, 480 eV, dipole correction) relaxed up to 6 Å on each side of the interface, and the same atoms of each slab alone, for up to three pairs of endings. The values are those of the pair with the highest work of separation less the cost of its two cuts, which is the potential's less what the bare slabs gain in DFT.", "check_against_measurements": {"summary": "The works were compared with published values for 30 pairs. The 6 pairs of solid elements, whose values rest on estimated surface energies, were 0.27 J/m² off (root mean square), but the 24 of a metal on a carbide, nitride or boride, mostly measured as liquid drops and then raised by 28% (the median by which the solid metals' calculated surface energies exceed their liquids' measured surface tensions), were 1.3 J/m² too high on average, and their differences hardly beat predicting none (1.15 against 1.26 J/m²). The work functions of 41 faces, nearly all of elements, were 0.31 eV off, and 0.11 eV too low on average. Works between other compounds, and the distance, are unchecked. About a fifth of the library was added after this comparison: most of its magnets, ordered alloys and semimetals, every crystal of over 24 atoms, and those with Pr, Nd or a noble gas.", "properties": {"work of separation": {"bar": "missed, with an error in a change of 1.18 J/m², against a bar of 0.45 and 1.44 for predicting no change", "least_change_taken_as_resolved": "1.45 J/m²"}, "contact potential": {"bar": "missed, with an error in a change of 0.41 eV, against a bar of 0.30 and 0.82 for predicting no change", "least_change_taken_as_resolved": "0.45 eV"}}}, "known_limit": "Where our DFT code holds a lanthanide's 4f shell in the core, it uses pslibrary's PAW files with an added f projector. That projector was set by agreement with VASP, so a repeat in VASP isn't wholly independent.", "warnings": ["The 4f electrons of Lu are held in the core, as for a trivalent atom, by pslibrary's PAW files with an added f projector that was set by agreement with VASP.", "Nothing tests how far the two crystals would react in time, or whether this interface could be grown. Other faces, endings or oxygen contents can give very different values."], "substrate": {"formula": "LuMg", "space_group": "Pm-3m", "lattice_lengths_A": [3.71, 3.71, 3.71], "face": "(100)", "cells_in_the_ending": 1, "outer_planes_before_relaxing": "Lu, Mg at 1.9 Å", "on_the_relaxed_bare_face": "each element's outermost atom lies at a depth of 0.0 Å for Lu and 1.8 Å for Mg", "bare_work_function_eV": 3.24}, "film": {"formula": "BaAg5", "space_group": "P6/mmm", "lattice_lengths_A": [5.825, 5.825, 4.541], "face": "(11-21)", "cells_in_the_ending": 1, "outer_planes_before_relaxing": "Ag, BaAg₄ at 1.2 Å, Ag at 2.5 Å", "on_the_relaxed_bare_face": "each element's outermost atom lies at a depth of 0.0 Å for Ag and 0.6 Å for Ba", "note": "The lattice lengths are the unstrained crystal's, and the bare levels the strained film's.", "bare_work_function_eV": 3.32}, "fit": "1 cell of BaAg₅(11-21) on 4 of LuMg(100), with [2-1-1-3] along [010], in 55.0 Å² and 62 atoms; the film is strained by +4.0% and −2.8% in the plane and −0.2% along its normal", "values": {"work_of_separation_J_per_m2": 2.1, "shortest_distance_across_A": 2.76, "contact_potential_eV": 0.08}, "standard_errors": {"work_of_separation_J_per_m2": 0.02, "contact_potential_eV": 0.01, "shortest_distance_across_A": 0.03}, "definitions": {"work_of_separation_J_per_m2": "The energy to part the interface into two relaxed slabs, with the film still strained.", "shortest_distance_across_A": "The shortest distance between an atom of the substrate and one of the film.", "contact_potential_eV": "The film's work function less the substrate's, on the bare faces that join.", "standard_errors": "Rough allowances for tied endings, a field in a slab, charge in r²SCAN's bands or a semimetal's gap on the k-mesh. They aren't statistical, and leave out the method's own error."}, "search": ["the learned potential PET-MAD, with D3's dispersion, relaxed 32 placings of 4 pairs of endings, and has a work of separation of 2.20 J/m² for this one", "LuMg ends, before relaxing and in one cell of its face, in Lu, Mg at 1.9 Å", "BaAg₅ ends, before relaxing and in one cell of its face, in Ag, BaAg₄ at 1.2 Å, Ag at 2.5 Å"], "other_endings": ["in the same DFT with BaAg₅ ending in BaAg₄, Ag at 1.2 Å, BaAg₄ at 2.5 Å, which ranks 0.04 J/m² behind: contact potential +0.07 eV and work of separation 2.07 J/m², with a bare work function of 3.30 eV for BaAg₅ and Ag–Lu nearest across (its joined cell's furthest atom, of Ba, moved 0.63 Å)", "in the same DFT with LuMg ending in Mg, Lu at 1.9 Å and BaAg₅ ending in BaAg₄, Ag at 1.2 Å, BaAg₄ at 2.5 Å, which ranks 0.61 J/m² behind: contact potential −0.24 eV and work of separation 1.48 J/m², with a bare work function of 3.55 eV for LuMg, a bare work function of 3.30 eV for BaAg₅ and Ag–Mg nearest across (its joined cell's furthest atom, of Ag, moved 0.52 Å)", "another pair of endings ties with the first, in this ranking or in the potential's alone, so its values could have come first"], "bonding": "shortest distance across 2.76 Å (Ag–Lu, the film's atom first); contacts within 1.17 times their covalent radii and 0.7 Å of both atoms' shortest: Ag–Lu 23.6 per nm² at 2.76–3.40 Å, Ag–Mg 1.8 per nm² at 3.23 Å, Ba–Lu 1.8 per nm² at 3.41 Å", "structure": {"cell_A": [[7.419, 0.0, 0.0], [0.0, 7.419, 0.0], [0.0, 0.0, 38.4]], "symbols": "Mg Lu Mg Lu Mg Lu Mg Lu Mg Lu Mg Lu Mg Lu Mg Lu Mg Lu Mg Lu Mg Lu Mg Lu Mg Lu Mg Lu Mg Lu Mg Lu Ba Ag Ag Ag Ag Ag Ba Ag Ag Ag Ag Ag Ba Ag Ag Ag Ag Ag Ba Ag Ag Ag Ag Ag Ba Ag Ag Ag Ag Ag", "substrate_atoms": 32, "positions_from_the_learned_potential_A": [[1.86, 1.85, 6.51], [0.0, 7.42, 8.41], [1.86, 1.85, 10.26], [0.0, 0.0, 12.08], [1.85, 1.85, 13.93], [7.41, 0.01, 15.79], [1.73, 1.99, 17.59], [0.01, 7.41, 19.41], [1.86, 5.56, 6.51], [0.0, 3.71, 8.41], [1.86, 5.56, 10.26], [0.0, 3.71, 12.08], [1.85, 5.56, 13.93], [7.41, 3.71, 15.67], [1.74, 5.44, 17.62], [7.4, 3.7, 20.0], [5.56, 1.85, 6.51], [3.71, 7.42, 8.41], [5.57, 1.85, 10.26], [3.71, 0.0, 12.08], [5.56, 1.85, 13.93], [3.71, 0.01, 15.79], [5.69, 1.99, 17.67], [3.71, 0.01, 19.08], [5.56, 5.56, 6.51], [3.71, 3.71, 8.41], [5.57, 5.56, 10.26], [3.71, 3.71, 12.08], [5.56, 5.56, 13.93], [3.71, 3.7, 15.78], [5.68, 5.44, 17.58], [3.7, 3.73, 19.42], [1.59, 5.31, 31.89], [6.4, 0.38, 31.73], [4.07, 2.7, 31.73], [5.27, 5.28, 31.65], [1.56, 1.58, 31.65], [6.6, 2.9, 30.53], [4.21, 0.51, 29.3], [1.69, 3.03, 29.27], [6.73, 5.41, 29.27], [0.5, 0.49, 29.3], [4.2, 4.22, 29.3], [1.86, 5.58, 28.12], [6.87, 3.17, 26.87], [4.4, 5.64, 26.87], [1.92, 0.69, 26.87], [3.16, 3.17, 26.87], [6.87, 6.88, 26.87], [4.51, 0.81, 25.68], [2.12, 5.83, 24.37], [7.11, 0.83, 24.42], [4.54, 3.4, 24.42], [5.81, 5.82, 24.46], [2.1, 2.11, 24.46], [7.11, 3.41, 23.15], [4.74, 1.03, 22.2], [2.33, 3.45, 22.04], [7.16, 6.04, 22.05], [1.08, 1.08, 21.86], [4.77, 4.82, 21.87], [2.16, 5.88, 20.78]], "relaxed_positions_A": [[1.86, 1.85, 6.51], [0.0, 7.42, 8.41], [1.86, 1.85, 10.26], [0.0, 0.0, 12.08], [1.85, 1.85, 13.93], [7.42, 0.01, 15.78], [1.74, 1.98, 17.62], [0.03, 7.39, 19.49], [1.86, 5.56, 6.51], [0.0, 3.71, 8.41], [1.86, 5.56, 10.26], [0.0, 3.71, 12.08], [1.85, 5.56, 13.93], [7.41, 3.7, 15.68], [1.72, 5.43, 17.66], [7.39, 3.68, 20.06], [5.56, 1.85, 6.51], [3.71, 7.42, 8.41], [5.57, 1.85, 10.26], [3.71, 0.0, 12.08], [5.56, 1.85, 13.93], [3.72, 0.01, 15.8], [5.68, 1.97, 17.71], [3.7, -0.01, 19.14], [5.56, 5.56, 6.51], [3.71, 3.71, 8.41], [5.57, 5.56, 10.26], [3.71, 3.71, 12.08], [5.56, 5.56, 13.93], [3.72, 3.71, 15.78], [5.69, 5.45, 17.62], [3.68, 3.74, 19.49], [1.6, 5.31, 31.94], [6.4, 0.38, 31.79], [4.08, 2.7, 31.79], [5.28, 5.29, 31.71], [1.57, 1.59, 31.71], [6.6, 2.9, 30.58], [4.22, 0.52, 29.36], [1.7, 3.03, 29.33], [6.74, 5.42, 29.33], [0.51, 0.5, 29.36], [4.2, 4.22, 29.36], [1.87, 5.58, 28.18], [6.87, 3.17, 26.92], [4.4, 5.64, 26.92], [1.93, 0.7, 26.92], [3.16, 3.17, 26.92], [6.87, 6.88, 26.92], [4.51, 0.8, 25.72], [2.12, 5.83, 24.39], [7.1, 0.85, 24.48], [4.55, 3.39, 24.48], [5.83, 5.8, 24.53], [2.09, 2.13, 24.53], [7.09, 3.39, 23.15], [4.72, 1.01, 22.23], [2.3, 3.42, 22.07], [7.13, 6.01, 22.07], [1.04, 1.05, 21.91], [4.75, 4.76, 21.91], [2.15, 5.86, 20.84]], "largest_force_eV_per_A": 0.025}, "run_times": ["structure search with the learned potential PET-MAD and D3 (62 atoms): 159 s on 16 vCPUs (AMD EPYC).", "r²SCAN+rVV10 relaxation of a slab in our DFT code, 5 runs (32 to 62 atoms): 44 to 311 s each on 16 vCPUs (AMD EPYC).", "r²SCAN+rVV10 single point of a slab in our DFT code, 5 runs (32 to 62 atoms): 23 to 314 s each on 16 vCPUs (AMD EPYC, Intel Xeon).", "r²SCAN+rVV10 relaxation of a slab in our DFT code, 2 runs (30 atoms): 35 to 37 s each on 16 vCPUs (AMD EPYC).", "r²SCAN+rVV10 single point of a slab in our DFT code, 2 runs (30 atoms): 33 to 44 s each on 16 vCPUs (AMD EPYC)."]}